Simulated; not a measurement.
{"formula": "Sc5Ir4Zn", "space_group": "P4/mmm", "property": "optical response and colour of a metal", "method": {"name": "r²SCAN", "program": "dft", "known_error": "In our tests on 21 metals, its reflectance near 633 nm missed the measured one by 4 percentage points in the median, but by 19 to 28 in copper, TiN and AuAl₂, and in an earlier test by 38 in VN."}, "notes": ["The spectrum is that of independent particles, without local fields or spin–orbit coupling. The free electrons' damping isn't calculated, but taken as 0.1 eV. The transitions between bands are smeared by 0.1 eV, and their lifetimes, which would smooth peaks and dips, are left out.", "A reflectance is a flat surface's at normal incidence, and the colour is that of its mirror reflection in daylight. They and ε are means over polarisations. The film is free-standing and has that mean ε, and the sunlight is AM1.5G. The sphere is far smaller than the wavelength, and a value for a range is a mean over photon energy.", "The lowest plasmon is taken as the first energy at which ε₁ rises through zero with an ε₂ under 2, or under 5 if that zero is sharp. The strongest peak of energy loss can lie far higher. Over 8 eV ε₁ often grazes zero, so the plasmon can be many eV wide, and another zero could have counted. Its energy hasn't been tested against measurement."], "values": {"unscreened_plasma_energy_of_free_electrons_eV": 3.71, "least_unscreened_plasma_energy_over_polarisations_eV": 3.63, "polarisation_of_plasmon_and_onset": "none, as they are those of the mean ε", "lowest_plasmon_eV": 12.76, "interband_onset_eV": null, "reflectance_percent": {"450 nm": 36, "550 nm": 52, "633 nm": 62, "650 nm": 64}, "permittivity_at_633_nm": {"ε1": -8.5, "ε2": 14}, "interband_ε2": {"0.5 eV": 51, "0.75 eV": 57, "1 eV": 73, "1.25 eV": 43, "1.5 eV": 29, "2 eV": 13, "3 eV": 7.6, "5 eV": 18}, "plasmonic_quality_−ε1/ε2_at_633_nm": 0.62, "colour_CIELAB": {"L*": 78, "a*": 3, "b*": 18, "C*": 18}, "sunlight_absorbed_by_an_opaque_piece_percent": 39, "daylight_through_a_10_nm_film_percent": 38, "width_of_hyperbolic_range_eV": 0.0, "absorption_of_a_small_sphere_in_water_um2_per_um3": {"400 to 700 nm": 22, "700 to 1350 nm": 3.9}, "mean_interband_ε2_from_800_to_2500_nm": 52}, "structure": {"cell": {"a": 3.199, "c": 16.519}, "sites": [["Sc", "1a", 0, 0, 0], ["Sc", "2g", 0, 0, 0.1964], ["Sc", "2g", 0, 0, 0.3932], ["Ir", "2h", 0.5, 0.5, 0.0985], ["Ir", "2h", 0.5, 0.5, 0.2967], ["Zn", "1d", 0.5, 0.5, 0.5]], "relaxed_in": "r²SCAN", "starting_structure": "a calculated one from the Alexandria database"}, "ground_state": {"method": "r²SCAN", "program": "dft", "energy_above_hull_meV_per_atom": 2, "magnetic_order": "none"}, "notes_on_the_results": {"notes": ["The free electrons' plasma energy is 3.71 eV (3.7 across c and 3.6 along c). The mean ε₁ first rises through zero at 0.51 eV, but with an ε₂ of 62 that is too damped to count as a plasmon. The lowest zero that is sharp, or has little loss, is the plasmon at 12.76 eV.", "Up to 8 eV, the mean ε₂ of the transitions between bands has local peaks of 74 at 1.0 eV and 19 at 4.7 eV. It is already over 1 at 0.3 eV, the lowest energy that is looked at, so no onset is given. A clear window, in which it stays under 1 just above the plasmon, is looked for only where the plasmon lies under 5 eV.", "At 633 nm, depending on the polarisation, it reflects 60% across c and 68% along c, a contrast of 9 points by the unrounded values.", "Between 0.5 and 5 eV, a small sphere of it in water absorbs with its most prominent peak at 2.56 eV, where its cross-section for each volume is 29 μm² per μm³ and ε is −2.9 + 7.9i for the polarisation that absorbs most. The sphere's plasmon needs ε₁ near −3.5 and a small ε₂.", "From 2.48 eV to 2.81 eV, ε₁ is negative for one polarisation and positive for another, and that is the widest of several such stretches. But to count as hyperbolic it has to be larger in size than ε₂ in both, and no such range is 0.05 eV wide. Within that stretch it comes nearest at 2.64 eV, where ε is 2.0 + 8.2i across c and −1.8 + 7.4i along c."]}, "run_times": {"this_property": ["r²SCAN single point with independent-particle optics (10 atoms, 392 k-points, 166 bands, k·p interpolation between the k-points): 2.2 min on 4 vCPUs (AMD EPYC)."]}}